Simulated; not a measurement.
{"formula": "ScRuSi", "space_group": "P-62m", "property": "surface energy and work function", "of": {"face": "(1 1 -2 1)", "terminations": ["2 Si, with 2 Sc at 0.24 Å beneath it as cut", "RuSi, with Sc at 0.47 Å beneath it as cut"]}, "method": {"name": "r²SCAN on a slab", "program": "dft", "known_error": "In our r²SCAN tests, work functions were 0.2 eV too low on average and up to 0.7 (37 faces of 16 crystals), and five elements' mean surface energies within 21% of measurement; compounds' are untested."}, "notes": ["The surface stress is rough: in our test on one face of a metal, it went from 0.8 to 1.9 N/m with the mesh and the thickness.", "The cut breaks 15.7 Sc–Ru (2.93 to 2.94 Å), 12.2 Sc–Si (2.69 to 2.76 Å), 8.7 Ru–Si (2.41 to 2.63 Å), 5.2 Sc–Sc (3.36 Å) and 3.5 Ru–Ru (3.00 Å) bonds per nm², for the two new faces together.", "The slab's two sides differ, so its energy and stress are their means, and any pair of numbers is in the order of the terminations.", "The slab is bare and stoichiometric. A learned potential (PET-OMat) chose its cut and starting positions, from which r²SCAN relaxed it, with its middle held. A reconstruction may have been missed, and no other thickness was tried."], "caution": "The crystal's structure or ground state is in some doubt; see the notes after the results.", "structure": {"cell": {"a": 6.894, "c": 3.357}, "sites": [["Sc", "3f", 0.4009, 0, 0], ["Ru", "3g", 0.7484, 0, 0.5], ["Si", "1a", 0, 0, 0], ["Si", "2d", "1/3", "2/3", 0.5]], "relaxed_in": "r²SCAN", "starting_structure": "a calculated one from the Materials Project", "slab": {"atoms": 45, "thickness_A": 12.0, "surface_cell": {"a": 7.67, "b": 7.67, "gamma": 102.3}}}, "values": {"mean_surface_energy_J_per_m2": 2.06, "work_function_eV": [4.01, 4.21], "mean_tensile_surface_stress_averaged_over_directions_N_per_m": 1.7, "outer_atoms_move_out_from_slab_middle_A": [{"Si": -0.11}, {"Ru": -0.25, "Si": 0.03}]}, "ground_state": {"method": "r²SCAN", "program": "dft", "energy_above_hull_meV_per_atom": 0, "magnetic_order": "none"}, "notes_on_the_results": {"notes": ["The remaining notes are on the crystal's structure and ground state.", "Learned potentials relaxed some other structures of this formula and put them higher, and DFT didn't calculate them, so one may still be lower."]}, "run_times": {"this_property": ["The learned potential PET-OMat, first guess at the structure, which DFT may not use (9 atoms): 8 s on 4 vCPUs (Intel Xeon).", "The learned potential PET-OMat, screening and relaxations of candidate slabs, 3 runs (at most 112 atoms): from 50 s (1 face) to 4.6 min (9 faces) on 16 vCPUs (AMD EPYC), summing to 6.8 min.", "r²SCAN relaxation in a fixed cell, 3 runs (cell with vacuum): from 50 s (27 atoms, 44 k-points, 6 steps) to 77 s (45 atoms, 25 k-points, 5 steps) on 16 vCPUs (AMD EPYC), summing to 3.1 min.", "r²SCAN single point, 3 runs (cell with vacuum): from 26 s (27 atoms, 85 k-points) to 63 s (45 atoms, 64 k-points) on 16 vCPUs (AMD EPYC), summing to 2.5 min.", "r²SCAN single point, 3 runs (9 atoms): from 77 s (1,496 k-points) to 99 s (1,728 k-points) on 4 vCPUs (AMD EPYC), summing to 4.3 min.", "Together these used 3.6 vCPU-hours.", "These runs were for 3 cuts of its faces together."]}}